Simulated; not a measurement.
{"formula": "MoNF3", "space_group": "P-1", "property": "band gap", "method": {"name": "HSE06, without phonons or spin–orbit coupling, but for the values that name the coupling", "program": "dft", "known_error": "We have no test on such crystals, and in our tests on other compounds of early transition metals HSE06 was usually wider than the measured gap, mostly an edge of absorption, by 0.4 to 1.0 eV."}, "notes": ["Coordinates of k are in the reciprocal axes of the conventional cell."], "structure": {"cell": {"a": 5.237, "b": 7.851, "c": 7.93, "alpha": 67.55, "beta": 80.85, "gamma": 79.48}, "sites": [["Mo", "2i", -0.0101, 0.1323, 0.1379], ["Mo", "2i", 0.3176, 0.4709, 0.7175], ["N", "2i", 0.1895, 0.6906, 0.8126], ["N", "2i", 0.1722, 0.3104, 0.8956], ["F", "2i", 0.0521, 0.6, 0.5728], ["F", "2i", 0.1291, 0.0738, 0.6791], ["F", "2i", 0.218, 0.9041, 0.0267], ["F", "2i", 0.2942, 0.1063, 0.2399], ["F", "2i", 0.3721, 0.529, 0.1994], ["F", "2i", 0.5315, 0.6669, 0.4366]], "relaxed_in": "r²SCAN+rVV10", "starting_structure": "a calculated one from the Open Quantum Materials Database"}, "values": {"band_gap_eV": 3.76, "gap_type": "indirect, but nearly direct", "valence_top_at": "Γ", "conduction_bottom_at": "zone-boundary point k = (0.5, 0, 0)", "least_direct_gap_eV": 3.79, "least_direct_gap_at": "zone-boundary point k = (0.5, 0, 0.5)", "band_gap_with_spin_orbit_eV": 3.76}, "ground_state": {"method": "r²SCAN+rVV10", "program": "dft", "energy_above_hull_meV_per_atom": 84, "band_gap_eV": 2.72, "magnetic_order": "none"}, "notes_on_the_results": {"notes": ["Spin–orbit coupling doesn't change the gap in r²SCAN on this structure, and so is taken not to change HSE06's."]}, "run_times": {"this_property": ["HSE06 single point with band energies (20 atoms, 45 k-points, bands at 8 k-points): 57 s on 16 vCPUs (AMD EPYC).", "r²SCAN single point (20 atoms, 36 k-points): 13 s on 4 vCPUs (AMD EPYC).", "r²SCAN single point (20 atoms, 150 k-points): 12 s on 16 vCPUs (AMD EPYC).", "r²SCAN single point with band energies, 2 runs (20 atoms, 36 k-points): 7 s (bands at 29 k-points) and 15 s (bands at 101 k-points) on 16 vCPUs (AMD EPYC).", "r²SCAN+SOC single point with band energies (20 atoms, 36 k-points, with a search for the band edges over many further k-points): 24 s on 16 vCPUs (AMD EPYC).", "Together these used 32 vCPU-minutes.", "Of these, the runs added for a study of the band edges with spin–orbit coupling (methods run: r²SCAN, r²SCAN+SOC) used 16 vCPU-minutes.", "A calculation may also rest on runs that weren't added for it."]}}